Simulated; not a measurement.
{"conductor": "ZrSi2 (C49)", "space_group": "Cmcm (63)", "shape": "a free-standing (110) film with both faces ending in Si that, as cut, lies 0.37 Å above the next layer, of Si", "atoms_in_the_bare_cut's_repeat": "Zr2Si6", "nominal_thickness_nm_at_r²SCAN's_lattice": 0.48, "series": ["The (110) films of ZrSi2 (C49) with both faces ending in Si that, as cut, lies 0.37 Å above the next layer, of Si"], "about": "The ballistic conductance counts the channels that are open along the current, with the atoms at rest. It's the most that this perfect periodic structure could pass, with ideal contacts, and isn't a resistivity: a real line conducts far less once it's longer than a mean free path, and roughness can scatter its surface's states most.", "method": "Plane-wave PAW DFT in VASP, in r²SCAN, PBEsol, RPBE and PBEsol+SOC, at 450 eV, with the datasets Si and Zr_sv, about 15 Å of vacuum and no dipole correction. The structure is r²SCAN's, and in PBEsol and RPBE it's scaled evenly to that method's own bulk volume, without being relaxed again. PBEsol+SOC adds spin–orbit coupling to PBEsol's converged potential, without further self-consistency. The self-consistent run, which gives the work function, has a Gaussian smearing of 0.06 eV, and k-points that span 60 Å or more. In its fixed potential we took the bands and their slopes at 249 k-points in r²SCAN, on a mesh that is 2 times as fine near the Fermi level. Our own script then continued each level linearly across its cell of that mesh, found the chemical potential at 300 K, and averaged the number of open channels over the electrons' energies. The bulk's values are calculated likewise, along the same direction. The nominal thickness is that of a layer that holds the conductor's atoms at the bulk's mean volume for an atom. The excess energy is at 0 K, over as much of the bulk crystal as its atoms make, with the rest as diamond Si. That is a lower bound, as the conductor may form a richer compound before it can stand beside that element. 1 fΩ m² is 10⁻¹⁵ Ω m², and one quantum is 77.5 µS.", "structure_found_by": "It's a flat cut through the crystal. It keeps r²SCAN's bulk lattice along its plane, in the shortest repeat. PBEsol relaxed all its atoms, both as cut and from a shaken start with no symmetry. The shaken one ended no lower, to within 5 meV, so r²SCAN then relaxed the other. Longer repeats and other packings weren't searched, so it needn't be the lowest form, and a real film might reconstruct or break up. r²SCAN's relaxation has 0.1 eV of smearing, and k-points that span 40 Å or more. With those it also tried a start with parallel moments and one with mixed signs. No moment of 0.1 μB stayed that lowers the cell by 3 meV, so the final runs start with no spin.", "tests": "Our sums gave free electrons' exact conductance within 1% in one, two and three dimensions, but they can miscount at a node or a small gap, usually upwards, unless the mesh there is very fine. Several metals' bulk conductances are within about 1% of those that a second code, our DFT code, gave by another method, and CoSi's and CuAl2's within 3%. A finer mesh moved most tested bulks' by at most about 1%. In seven films, of Cu, Ru, Mo, NiAl, MoP, CoSi and NbAs, a cutoff of 600 eV, 5 Å more vacuum, denser k-points or a finer mesh for the bands moved r²SCAN's conductance by at most 1.1%, its excess energy by 0.4% and its work function by 0.03 eV (0.7%). ", "lab_check": "The conductance hasn't been checked against measurements. The work functions missed our check, on 24 clean faces of ten elements, in films of 1.5 nm or more, against Derry, Kern and Worth's recommended values (as arXiv:1902.07811 quotes them). On average r²SCAN's were 0.28 eV (5.9%) off, PBEsol's 0.20 eV (4.2%) and RPBE's 0.41 eV (8.7%), mostly too low, where our mark was 5%. Their changes between faces were 38 to 43% off, against a mark of 35%, though about 89% had the right sign.", "doubts": ["Some of these results are doubtful; see the notes after them."], "results": {"r²SCAN": {"ballistic_conductance_along": {"[001]": {"in_quanta_of_2e2_over_h_per_nm_of_width": 3.02, "per_area_of_the_cross_section_per_fOhm_m2": 0.49, "the_bulk's_per_fOhm_m2": 0.374, "over_the_bulk's": 1.31, "quanta_with_the_chemical_potential_shifted_by_eV": {"-0.2": 3.08, "-0.1": 3.22, "+0.1": 3.22, "+0.2": 3.06}, "conductivity_over_the_bulk's_if_all_states_had_one_lifetime": 1.09}, "[1-10]": {"in_quanta_of_2e2_over_h_per_nm_of_width": 1.76, "per_area_of_the_cross_section_per_fOhm_m2": 0.286, "the_bulk's_per_fOhm_m2": 0.226, "over_the_bulk's": 1.27, "quanta_with_the_chemical_potential_shifted_by_eV": {"-0.2": 1.84, "-0.1": 1.95, "+0.1": 2.1, "+0.2": 2.17}, "conductivity_over_the_bulk's_if_all_states_had_one_lifetime": 1.26}}, "density_of_states_at_the_chemical_potential_per_eV_and_atom_of_the_conductor": 0.294, "the_bulk's_density_of_states": 0.206, "work_function_eV": 4.68, "excess_energy_eV_per_atom": 0.653, "excess_energy_per_nominal_surface_J_m2": 1.49}, "PBEsol": {"lengths_scaled_by": 0.9918, "ballistic_conductance_along": {"[001]": {"in_quanta_of_2e2_over_h_per_nm_of_width": 3.06, "per_area_of_the_cross_section_per_fOhm_m2": 0.501, "the_bulk's_per_fOhm_m2": 0.377, "over_the_bulk's": 1.33, "quanta_with_the_chemical_potential_shifted_by_eV": {"-0.2": 2.71, "-0.1": 3.02, "+0.1": 3.44, "+0.2": 3.17}, "conductivity_over_the_bulk's_if_all_states_had_one_lifetime": 1.07}, "[1-10]": {"in_quanta_of_2e2_over_h_per_nm_of_width": 1.76, "per_area_of_the_cross_section_per_fOhm_m2": 0.288, "the_bulk's_per_fOhm_m2": 0.242, "over_the_bulk's": 1.19, "quanta_with_the_chemical_potential_shifted_by_eV": {"-0.2": 1.67, "-0.1": 1.66, "+0.1": 2.24, "+0.2": 2.32}, "conductivity_over_the_bulk's_if_all_states_had_one_lifetime": 1.15}}, "density_of_states_at_the_chemical_potential_per_eV_and_atom_of_the_conductor": 0.322, "the_bulk's_density_of_states": 0.217, "work_function_eV": 4.63, "excess_energy_eV_per_atom": 0.704, "excess_energy_per_nominal_surface_J_m2": 1.64}, "RPBE": {"lengths_scaled_by": 1.0066, "ballistic_conductance_along": {"[001]": {"in_quanta_of_2e2_over_h_per_nm_of_width": 3.03, "per_area_of_the_cross_section_per_fOhm_m2": 0.489, "the_bulk's_per_fOhm_m2": 0.381, "over_the_bulk's": 1.28, "quanta_with_the_chemical_potential_shifted_by_eV": {"-0.2": 2.82, "-0.1": 3.17, "+0.1": 3.29, "+0.2": 3.31}, "conductivity_over_the_bulk's_if_all_states_had_one_lifetime": 1.09}, "[1-10]": {"in_quanta_of_2e2_over_h_per_nm_of_width": 1.73, "per_area_of_the_cross_section_per_fOhm_m2": 0.278, "the_bulk's_per_fOhm_m2": 0.232, "over_the_bulk's": 1.2, "quanta_with_the_chemical_potential_shifted_by_eV": {"-0.2": 1.73, "-0.1": 1.81, "+0.1": 2.01, "+0.2": 2.31}, "conductivity_over_the_bulk's_if_all_states_had_one_lifetime": 1.19}}, "density_of_states_at_the_chemical_potential_per_eV_and_atom_of_the_conductor": 0.315, "the_bulk's_density_of_states": 0.232, "work_function_eV": 4.53, "excess_energy_eV_per_atom": 0.565, "excess_energy_per_nominal_surface_J_m2": 1.27}, "PBEsol+SOC": {"lengths_scaled_by": 0.9918, "ballistic_conductance_along": {"[001]": {"in_quanta_of_2e2_over_h_per_nm_of_width": 3.06, "per_area_of_the_cross_section_per_fOhm_m2": 0.501, "the_bulk's_per_fOhm_m2": 0.377, "over_the_bulk's": 1.33, "quanta_with_the_chemical_potential_shifted_by_eV": {"-0.2": 2.7, "-0.1": 3.02, "+0.1": 3.43, "+0.2": 3.16}, "conductivity_over_the_bulk's_if_all_states_had_one_lifetime": 1.07}, "[1-10]": {"in_quanta_of_2e2_over_h_per_nm_of_width": 1.76, "per_area_of_the_cross_section_per_fOhm_m2": 0.288, "the_bulk's_per_fOhm_m2": 0.241, "over_the_bulk's": 1.19, "quanta_with_the_chemical_potential_shifted_by_eV": {"-0.2": 1.66, "-0.1": 1.65, "+0.1": 2.24, "+0.2": 2.32}, "conductivity_over_the_bulk's_if_all_states_had_one_lifetime": 1.15}}, "density_of_states_at_the_chemical_potential_per_eV_and_atom_of_the_conductor": 0.322, "the_bulk's_density_of_states": 0.218}}, "agreement_on_the_conductance_per_area": {"[001]": {"range_across_methods_as_percent_of_their_mean": 2, "it_is": "above the bulk's in every method"}, "[1-10]": {"range_across_methods_as_percent_of_their_mean": 3, "it_is": "above the bulk's in every method"}}, "inside_the_film": {"about": "In r²SCAN. The shares of the conductance along [001] weigh each state by its projections on the atoms' spheres, which favour d orbitals.", "layers": 8, "spacings_of_the_top_layers_in_the_bulk_and_here_A": [[0.37, 0.156], [0.709, 2.174], [0.517, -0.837]], "percent_of_the_conductance_by_layer_from_the_top": [["Si", 8.7], ["Si", 7.8], ["Si", 7.2], ["Zr", 26.3], ["Zr", 26.3], ["Si", 7.2], ["Si", 7.8], ["Si", 8.7]]}, "structure_in_r²SCAN": {"repeat_A": [[3.664, 0.0, 0.0], [0.0, 7.6568, 0.0]], "currents'_directions": {"[001]": [1.0, 0.0, 0.0], "[1-10]": [0.0, 1.0, 0.0]}, "atoms_A": [["Si", 4.58, -0.128, 7.434], ["Si", 2.748, 6.156, 7.59], ["Si", 4.58, 3.198, 9.764], ["Zr", 2.748, 1.256, 8.927], ["Zr", 4.58, 6.401, 10.073], ["Si", 2.748, 4.459, 9.236], ["Si", 4.58, 1.501, 11.41], ["Si", 2.748, 0.128, 11.566]]}, "notes_on_the_results": {"doubts": ["An atom moved by 1.2 Å from the ideal cut, so this has partly rebuilt itself, and may no longer have the named faces or the crystal's packing."]}, "run_times": ["r²SCAN relaxation of a bulk crystal, in VASP, 4 runs (2 to 6 atoms): 14 to 250 s each on 16 vCPUs (AMD EPYC, Intel Xeon).", "r²SCAN bands of a bulk crystal, in VASP (6 atoms): 4,991 s on 32 vCPUs (AMD EPYC).", "PBEsol relaxation of a bulk crystal, in VASP, 4 runs (2 to 6 atoms): 5 to 274 s each on 16 vCPUs (AMD EPYC, Intel Xeon).", "PBEsol bands of a bulk crystal, in VASP (6 atoms): 1,603 s on 32 vCPUs (Intel Xeon).", "RPBE relaxation of a bulk crystal, in VASP, 4 runs (2 to 6 atoms): 10 to 218 s each on 16 vCPUs (AMD EPYC, Intel Xeon).", "RPBE bands of a bulk crystal, in VASP (6 atoms): 1,637 s on 32 vCPUs (AMD EPYC).", "PBEsol bands with spin–orbit coupling of a bulk crystal, in VASP (6 atoms): 8,973 s on 32 vCPUs (Intel Xeon).", "PBEsol relaxation of a film, in VASP, 2 runs (8 atoms): 631 to 775 s each on 16 vCPUs (AMD EPYC, Intel Xeon).", "r²SCAN relaxation of a film, in VASP (8 atoms): 2,930 s on 16 vCPUs (AMD EPYC).", "r²SCAN single point of a film, in VASP, 2 runs (8 atoms): 350 to 526 s each on 16 vCPUs (AMD EPYC).", "r²SCAN bands of a film, in VASP (8 atoms): 1,447 s on 16 vCPUs (Intel Xeon).", "r²SCAN single point of a bulk crystal, in VASP, 2 runs (2 to 6 atoms): 27 to 515 s each on 16 vCPUs (AMD EPYC).", "PBEsol bands of a film, in VASP (8 atoms): 704 s on 16 vCPUs (Intel Xeon).", "PBEsol single point of a bulk crystal, in VASP, 2 runs (2 to 6 atoms): 9 to 234 s each on 16 vCPUs (AMD EPYC, Intel Xeon).", "RPBE bands of a film, in VASP (8 atoms): 643 s on 16 vCPUs (AMD EPYC).", "RPBE single point of a bulk crystal, in VASP, 2 runs (2 to 6 atoms): 9 to 238 s each on 16 vCPUs (AMD EPYC, Intel Xeon).", "PBEsol bands with spin–orbit coupling of a film, in VASP (8 atoms): 3,557 s on 16 vCPUs (AMD EPYC)."]}